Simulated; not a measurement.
{"step": "CH3CH2OH* → CH3CH2O* + H*", "covered_by": "I*, 6 in the cell, or 5.3 a nm²", "face": "Mo(110)", "about": "Part of a network of reactions for the thermal atomic layer deposition of Mo on itself. The slab was cut from the crystal at rev-vdW-DF2's lattice (a = 3.149 Å), and is 6.7 Å thick, with its lowest 50% of atoms held. In rev-vdW-DF2's tests of this slab with Cl, CO and an adatom, a finer k-mesh than the energies' moved an energy of adsorption by up to 0.03 eV (1.5%), a wider cell (where the site was the same) by 0.02 eV (0.8%), and more held layers by 0.02 eV (0.9%), where the percentages are of those energies' mean size. ", "method": "Plane-wave PAW DFT in our DFT code. rev-vdW-DF2 made the structures and vibrations, from starts that learned potentials proposed, and r²SCAN+rVV10, optB88-vdW and RPBE are single points on those structures. optB88-vdW is close kin to rev-vdW-DF2, so their agreement shows little. RPBE has no dispersion, so it binds large fragments too weakly, to the slab and to each other. A star marks what is adsorbed. Energies are electronic, with no zero-point energy unless they say so. PET-MAD ran with D3 dispersion. The slab is Mo64, with its lowest 32 atoms held, in a cell of 1.12 nm² by 25 Å, with a dipole correction. Its k-mesh is 2×2 shifted for structures and 3×3 for energies, which are extrapolated from a Gaussian smearing of 0.2 eV. Each energy had a search for lower electronic states. rev-vdW-DF2's also tested for a magnet, and the other methods have spin only where it found one. In a bond or a structure the slab's atoms are marked (s) and the layer's (l), and z is from the slab's highest atom under the layer alone. Atoms count as bonded within 1.22 times the sum of their covalent radii plus 0.1 Å, and hollows of different stacking aren't told apart. Wavenumbers are with the slab held still, so by the reduced mass the stretch of a bond to one of its atoms is too low, by up to about half where that atom is much the lighter. The layer is held still too, so the stretch of a heavy atom's bond to one of its light atoms can be several times too low. The layer's copies are spectators, and whatever the equation names is added to them. Every structure has that same count, which stay whole on the slab but are arranged anew, and its energy is taken against the layer alone, as its own search arranged it, which needn't be the lowest way. What is added can squeeze the spectators into the rest of a small cell, which can cost more than on a wide face at this coverage. Only a metal atom that is added, bare or in a complex, may bond to spectators, and not if one of its ligands is their like. Any other bond to one counts as another species, and so as another step. Whether such a layer would form, or last at a process's temperature, isn't tested here. Each reactant and product is at its lowest found, in a cell of its own with the whole layer.", "the_layer_alone_in_rev-vdW-DF2": {"copies_by_their_bonds": {"I to 3 Mo": 6}}, "search": "The learned potential PET-MAD began 18 scans and 40 guesses with the bonds half made, tried tops in 64 further arrangements of the spectators, and refined the lowest. DFT tried 3 of its lowest paths, and a lower one may exist. Moves between sites, of the spectators too, are taken to be faster than the step.", "known_errors": ["Against 15 barriers of small molecules on Ru, Rh, Ir and NiAl, derived from measurements (three are those of functionals that match molecular beams, one of them RPBE), the mean absolute error was 0.41 eV (46% of the mean size) in rev-vdW-DF2, 0.50 (55%) in r²SCAN+rVV10, 0.35 (39%) in optB88-vdW and 0.16 (18%) in RPBE. On average rev-vdW-DF2 put the 7 from the gas 0.56 eV (77%) too low, the 5 splittings on the surface 0.29 eV (31%) too low and the 3 recombinations 0.28 eV (22%) too high. In rev-vdW-DF2, 29 differences between them of over 0.2 eV (0.87 on average) were 58% off, and 86% had the right sign. So rev-vdW-DF2 missed our pass mark (0.2 eV and 25%, with differences under 50% off and 85% right in sign). RPBE met it. Trends between faces are barely tested. No measured case had a halogen, a precursor or a large ligand, or was on Mo or a silicide.", "That check is of clean faces. Among spectators only two values were checked, water's binding among O on Ru and CO's barrier to burning among O on Rh (with 0.44 of a layer, against the measured 0.5), and the mean absolute error was 0.18 eV (20% of the mean size) in rev-vdW-DF2, 0.33 (37%) in r²SCAN+rVV10, 0.18 (21%) in optB88-vdW and 0.27 (30%) in RPBE. These are too few for a pass.", "A lower arrangement may exist. A fragment that is no step's reactant has seldom had such a start.", "Of 161 random states and tops on covered faces, a search twice as long from another seed found one lower by over 0.1 eV for 29 (18%), by 1.12 eV at most, and only a higher one for 25. It found one for 1 of the 2 that had none.", "In 14 random cases with no spin in the narrower cells, VASP's r²SCAN+rVV10 gave the saddles' heights over their two ends within 0.008 eV of this program's on average (1.0% of their mean size), and 0.04 eV at worst."], "outcome": "The top is a saddle that was converged on DFT's forces, with a negative curvature along its mode. DFT relaxations from its two sides gave the structures before and after it. Those could stop at 0.05 eV/Å, so either may be a shelf and no true minimum.", "top_above_the_reactants_eV": {"covered": {"rev-vdW-DF2": 0.48, "r²SCAN+rVV10": 0.54, "optB88-vdW": 0.53, "RPBE": 0.59, "range": "0.11 eV, 21% of their mean size (0.06 eV without RPBE)"}, "clean": {"rev-vdW-DF2": 0.24, "r²SCAN+rVV10": 0.26, "optB88-vdW": 0.26, "RPBE": 0.29}}, "top_above_the_free_molecule_eV": {"covered": {"rev-vdW-DF2": -0.32, "r²SCAN+rVV10": -0.43, "optB88-vdW": -0.32, "RPBE": 0.71, "range": "1.14 eV, 256% of their mean size (0.11 eV without RPBE)", "signs": "differ, but only by RPBE's"}, "clean": {"rev-vdW-DF2": -0.69, "r²SCAN+rVV10": -0.82, "optB88-vdW": -0.7, "RPBE": 0.15}}, "top_above_the_products_eV": {"covered": {"rev-vdW-DF2": 1.5, "r²SCAN+rVV10": 1.63, "optB88-vdW": 1.54, "RPBE": 1.13, "range": "0.50 eV, 34% of their mean size (0.13 eV without RPBE)"}, "clean": {"rev-vdW-DF2": 1.84, "r²SCAN+rVV10": 1.98, "optB88-vdW": 1.89, "RPBE": 1.69}}, "reaction_energy_eV": {"covered": {"rev-vdW-DF2": -1.01, "r²SCAN+rVV10": -1.09, "optB88-vdW": -1.01, "RPBE": -0.54, "range": "0.55 eV, 60% of their mean size (0.08 eV without RPBE)", "signs": "agree"}, "clean": {"rev-vdW-DF2": -1.61, "r²SCAN+rVV10": -1.72, "optB88-vdW": -1.63, "RPBE": -1.41}}, "rise_of_the_top_from_the_clean_face_eV": {"rev-vdW-DF2": 0.37, "r²SCAN+rVV10": 0.39, "optB88-vdW": 0.38, "RPBE": 0.57, "range": "0.20 eV, 47% of their mean size (0.02 eV without RPBE)", "signs": "agree"}, "rates": {"about": "By transition-state theory, at kT/h over the highest in free energy of the top and the two sides, with no tunnelling, diffusion or count of equivalent paths. Where two fragments meet, a constant is per site, and is to be multiplied by both coverages. The adsorbate's atoms vibrate harmonically on a rigid slab, with imaginary modes and those under 50 cm⁻¹ raised to that, which understates the entropy of what is loosely bound. They leave out the layer's own vibrations and the entropy of its arrangements.", "°C": [200, 300, 400], "forward": {"rev-vdW-DF2_zero_point_change_to_the_top_eV": -0.19, "rev-vdW-DF2_prefactor_over_the_top_at_300_°C_per_s": "4.1e+12", "log10_rate_constant_per_s": {"rev-vdW-DF2": [9.5, 10.1, 10.5], "r²SCAN+rVV10": [8.8, 9.5, 10.0], "optB88-vdW": [8.9, 9.6, 10.1], "RPBE": [8.3, 9.1, 9.7], "range": [1.2, 1.0, 0.8], "range_without_RPBE": [0.7, 0.6, 0.5]}}, "backward": {"rev-vdW-DF2_zero_point_change_to_the_top_eV": -0.1, "rev-vdW-DF2_prefactor_over_the_top_at_300_°C_per_s": "1.1e+14", "log10_rate_constant_per_s": {"rev-vdW-DF2": [-0.9, 1.8, 3.7], "r²SCAN+rVV10": [-2.3, 0.6, 2.7], "optB88-vdW": [-1.4, 1.4, 3.4], "RPBE": [3.0, 5.0, 6.4], "range": [5.3, 4.4, 3.7], "range_without_RPBE": [1.4, 1.2, 1.0]}}, "from_the_gas": {"about": "Of an ideal gas that is trapped at every collision, and then either leaves or takes this step, on 15 sites a nm². It assumes a free way to where the path begins, which may be a ready hole in the layer, so the real chance may be orders of magnitude lower.", "collisions_per_site_and_s_at_10_Pa": [12000.0, 11000.0, 10000.0], "log10_chance_per_collision_if_the_way_in_is_free": {"rev-vdW-DF2": [-0.1, -0.4, -0.7], "r²SCAN+rVV10": [0.0, -0.1, -0.2], "optB88-vdW": [-0.1, -0.4, -0.7], "RPBE": [-10.4, -9.2, -8.3], "range": [10.4, 9.1, 8.1], "range_without_RPBE": [0.1, 0.3, 0.5]}}}, "in_rev-vdW-DF2": {"apart": {"CH3CH2OH*": "O to 1 Mo", "CH3CH2O*": "O to 3 Mo", "H*": "H to 3 Mo"}, "along_the_path": {"before": {"eV_against_the_top_on_the_structures_mesh": -0.47, "parting_O8–H9_Å": 0.98, "bonded": "O to 1 Mo"}, "top": {"eV_against_the_top_on_the_structures_mesh": 0.0, "parting_O8–H9_Å": 1.3, "bonded": "O to 1 Mo; H to 1 Mo"}, "after": {"eV_against_the_top_on_the_structures_mesh": -1.11, "parting_O8–H9_Å": 2.35, "bonded": "O to 1 Mo; H to 3 Mo"}}, "at_the_top": {"bonds_to_the_slab_Å": {"O8–Mo(s)": [2.1], "H9–Mo(s)": [2.07]}, "own_bonds_Å": {"C1–H2": 1.1, "C1–H3": 1.1, "C1–H4": 1.1, "C1–C5": 1.52, "C5–H6": 1.1, "C5–H7": 1.1, "C5–O8": 1.43}, "bader_charge_e": -0.44, "bader_charges_e": {"C1": 0.03, "H2": -0.0, "H3": -0.0, "H4": 0.0, "C5": 0.48, "H6": 0.0, "H7": 0.01, "O8": -1.05, "H9": 0.1}, "work_function_eV": {"the_layer_alone": 4.17, "with_it": 3.94}, "wavenumbers_cm-1": "1357i 57 75 128 160 194 231 279 483 665 780 871 1003 1073 1113 1214 1256 1327 1354 1427 1430 1448 2900 2937 2938 3008 3012", "to_the_nearest_spectators_Å": ["H6–I(l) 3.02", "H6–I(l) 3.21", "H9–I(l) 3.49"], "structure_Å": "C1 0.00 0.00 4.47; H2 -0.23 -1.08 4.45; H3 -0.95 0.56 4.52; H4 0.58 0.22 5.38; C5 0.79 0.40 3.24; H6 1.75 -0.15 3.18; H7 1.02 1.48 3.24; O8 0.02 0.13 2.06; H9 0.06 -1.03 1.47; Mo(s) 0.42 0.41 0.01; I(l) 2.60 -2.89 2.24; I(l) 4.36 1.44 2.23; I(l) -1.46 -4.04 2.34"}}, "notes": ["In RPBE the reactant lies above the free molecule at this structure, so barriers and rates from that state mean little there."], "doubts": ["The barrier to getting through the layer from the gas has no estimate here, and may be what limits this step."], "run_times": ["a search for a fragment's layers with the learned potential PET-MAD (74 atoms): 528 s on 16 vCPUs (AMD EPYC).", "anneals by molecular dynamics, and relaxations with a learned potential, and not DFT (70 atoms): 91 s on one shared H100.", "relaxations with a learned potential, and not DFT (70 atoms): 1 s on one shared H100.", "rev-vdW-DF2 relaxation of a slab in our DFT code, 5 runs (70 atoms): 46 to 75 s each on 16 vCPUs (AMD EPYC, Intel Xeon).", "rev-vdW-DF2 single point on a slab in our DFT code, with a search for lower electronic states, 4 runs (70 to 79 atoms): 30 to 871 s each on 16 vCPUs (AMD EPYC, Intel Xeon).", "a search for a fragment's poses with the learned potential PET-MAD (73 atoms): 307 s on 16 vCPUs (AMD EPYC).", "a search for a step's saddles with the learned potential PET-MAD, 2 runs (73 to 79 atoms): 713 to 911 s each on 16 vCPUs (AMD EPYC).", "a search for a fragment's poses among spectators with the learned potential PET-MAD (79 atoms): 297 s on 16 vCPUs (Intel Xeon).", "rev-vdW-DF2 search for a saddle and its ends in our DFT code, with the learned potential PET-MAD choosing the steps (79 atoms): 653 s on 16 vCPUs (AMD EPYC).", "r²SCAN+rVV10 single point on a slab in our DFT code, with a search for lower electronic states, 2 runs (70 to 79 atoms): 251 to 316 s each on 16 vCPUs (AMD EPYC, Intel Xeon).", "optB88-vdW single point on a slab in our DFT code, with a search for lower electronic states, 2 runs (70 to 79 atoms): 110 to 159 s each on 16 vCPUs (Intel Xeon).", "RPBE single point on a slab in our DFT code, with a search for lower electronic states, 2 runs (70 to 79 atoms): 58 to 93 s each on 16 vCPUs (AMD EPYC, Intel Xeon).", "rev-vdW-DF2 force constants of an adsorbate by finite differences in our DFT code, 2 runs (79 atoms): 597 to 657 s each on 16 vCPUs (AMD EPYC, Intel Xeon)."]}